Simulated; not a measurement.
{"title": "Mg dissolved in ZrB₂", "series": ["Guests in ZrB₂, between the sites", "Guests in ZrB₂, on the Zr site", "Mg in conducting borides, oxides and phosphides, between the sites", "Mg in conducting borides, oxides and phosphides, on a metal's site"], "method": "Plane-wave PAW DFT in our DFT code, in a neutral periodic cell of the ideal crystal, of fixed size, at 0 K, with no zero-point energy or spin–orbit coupling. The learned potential PET-OMat-S 1.0 proposed starting structures, and gives none of the values. r²SCAN relaxed them with quicker settings: a 2×2×2 k-mesh, a smearing of 0.2 eV, coarser grids, larger cores for a host's late metals, and plane waves that fade out around 390 eV. r²SCAN's energies are single points at those structures, on a 5×5×5 mesh (interpolated from a coarser one) with that cutoff at 390 eV and a search for lower electronic and magnetic states, and are extrapolated from a smearing of 0.1 eV to none. PBEsol, RPBE and optB86b-vdW gave single points on the coarse mesh, with spin only where r²SCAN has moments and with those structures stretched to each one's own lattice, and take r²SCAN's correction for the mesh.", "definitions": "A solution energy is that of putting one guest atom in the crystal, and is positive where that costs energy. The guest comes from hexagonal close-packed Mg. A removed host atom goes to a reservoir at either of two limits. Each is where the host meets that pure element (hexagonal close-packed Zr; α-rhombohedral B) or, if that comes first, where the other element's vacancies cost nothing. Each method has its own limits, which are named as in r²SCAN. These are outer bounds, which ignore antisites, the host's other compounds and any that the guest would form. A relaxation volume is by how much the defect would swell the crystal at a fixed shape (which the bulk modulus also assumes), from the cell's pressure. The strain energy is roughly what that swelling would take off the solution energy, and hasn't been taken off. A route's highest saddle includes the making of any vacancy, and so is its activation energy in equilibrium, along its easiest direction. Routes and sites that aren't listed aren't compared, and may be lower.", "known_errors": "These solution energies haven't been checked against measurements. Interstitials' barriers in compounds haven't been checked against measurements. In compounds, activation energies were on average 51% off the measured ones, and 9 of 10 were too high. That misses our mark for the values. In tests, a final mesh 1.6 times as dense moved 9 solution energies by 0.03 eV on average (0.9% of their size, and 0.06 eV at most). Cells of twice the size moved 15 solution energies by 0.05 eV on average (1.4% of their size, and 0.19 eV at most). VASP in our DFT code's place moved 9 solution energies by 0.01 eV on average (0.3% of their size, and 0.03 eV at most).", "doubts": ["Some of these results are doubtful; see the notes after them."], "host": {"name": "ZrB₂", "structure": "AlB₂ type", "space_group": "P6/mmm (191)", "r²SCAN lattice constants, Å": [3.168, 3.168, 3.551], "r²SCAN bulk modulus, GPa": 243, "supercell": "192 sites, at least 12.67 Å from their images", "formation energy, eV per atom": {"r²SCAN": -1.07, "PBEsol": -1.08, "RPBE": -1.0, "optB86b-vdW": -1.05}, "r²SCAN mean Bader charges, e": {"Zr": 1.65, "B": -0.83}, "r²SCAN chemical potentials, in eV from the pure elements'": {"Zr-rich": {"Zr": 0.0, "B": -1.6}, "B-rich": {"Zr": -3.2, "B": 0.0}}}, "sites": {"on the Zr site": {"solution energy, eV": {"against pure Zr": {"r²SCAN": 2.71, "PBEsol": 2.95, "RPBE": 2.71, "optB86b-vdW": 2.79}, "Zr-rich": {"r²SCAN": 2.71, "PBEsol": 2.95, "RPBE": 2.71, "optB86b-vdW": 2.79}, "B-rich": {"r²SCAN": -0.49, "PBEsol": -0.29, "RPBE": -0.27, "optB86b-vdW": -0.37}}, "agreement": "r²SCAN, PBEsol, RPBE and optB86b-vdW put its value against pure Zr from 2.71 to 2.95 eV, a spread of 9% of r²SCAN's value.", "in r²SCAN": {"guest's nearest atoms' distances, Å": {"B": [2.53, 2.53, 2.53, 2.53, 2.53, 2.53, 2.53, 2.53, 2.53, 2.53, 2.53, 2.53], "Zr": [3.15, 3.15, 3.15, 3.15, 3.15, 3.15]}, "guest's Bader charge, e": 1.69, "guest's Bader volume, Å³": 4.9, "guest's moment, μB": 0.0, "relaxation volume, Å³": -1.8, "those distances in the perfect crystal, Å": {"B": [2.55, 2.55, 2.55, 2.55, 2.55, 2.55, 2.55, 2.55, 2.55, 2.55, 2.55, 2.55], "Zr": [3.17, 3.17, 3.17, 3.17, 3.17, 3.17]}, "guest's distance from the site, Å": 0.0, "largest move of a host atom, Å": 0.02, "strain energy of the fixed cell, eV": 0.0, "atoms around the guest (x y z from it, Å)": "B -1.57 -0.91 -1.77; B 1.57 -0.91 1.77; B 1.57 0.91 1.77; B -1.57 0.91 -1.77; B 1.57 -0.91 -1.77; B 0.00 1.81 1.77; B 0.00 -1.82 -1.77; B -1.57 -0.91 1.77; B 0.00 1.82 -1.77; B 1.57 0.91 -1.77; B -1.57 0.91 1.77; B 0.00 -1.82 1.77; Zr -1.58 -2.73 0.00; Zr 1.58 2.73 0.00; Zr 1.58 -2.73 0.00; Zr -1.58 2.73 0.00; Zr 3.15 0.00 0.00; Zr -3.15 0.00 0.00"}}, "added, as an interstitial": {"solution energy, eV": {"r²SCAN": 10.14, "PBEsol": 10.3, "RPBE": 9.92, "optB86b-vdW": 9.96}, "agreement": "r²SCAN, PBEsol, RPBE and optB86b-vdW put it from 9.92 to 10.30 eV, a spread of 4% of r²SCAN's value.", "in r²SCAN": {"form": "The guest is on a site of B, 0.03 Å from its centre. Empty or shared site: B (1.8 Å from the guest). An atom of B (2.1 Å from the guest) lies off the sites, 1.43 Å from an atom of B. An atom of B (2.1 Å from the guest) lies off the sites, 1.43 Å from an atom of B.", "guest's nearest atoms' distances, Å": {"B": [2.08, 2.08, 2.13, 2.13], "Zr": [2.64, 2.64, 2.68, 2.68, 2.68, 2.68]}, "guest's moment, μB": 0.0, "relaxation volume, Å³": 26.1, "atoms around the guest (x y z from it, Å)": "B 0.00 2.08 0.00; B -1.80 -1.05 0.00; B 2.09 -0.38 0.00; B 1.38 -1.62 0.00; Zr -1.65 0.95 -1.83; Zr -1.65 0.95 1.83; Zr 1.64 1.03 -1.85; Zr -0.08 -1.94 -1.85; Zr 1.64 1.04 1.85; Zr -0.08 -1.94 1.85; B -1.60 2.79 0.00; B -3.22 -0.01 0.00; B 1.59 2.84 0.00; B -1.66 -2.80 0.00; B 3.45 0.30 0.00; B 1.47 -3.13 0.00", "strain energy of the fixed cell, eV": 0.26}}}, "compared": {"Zr-rich": {"lowest of these sites": {"r²SCAN": "Zr site", "PBEsol": "Zr site", "RPBE": "Zr site", "optB86b-vdW": "Zr site"}, "each route's highest saddle over the guest on its lowest site, eV": {"as an interstitial": {"r²SCAN": 9.96, "PBEsol": 9.56, "RPBE": 9.78, "optB86b-vdW": 9.57}, "by Zr vacancies": {"r²SCAN": 10.78, "PBEsol": 11.38, "RPBE": 10.38, "optB86b-vdW": 10.89}}, "lowest of these routes": {"r²SCAN": "as an interstitial", "PBEsol": "as an interstitial", "RPBE": "as an interstitial", "optB86b-vdW": "as an interstitial"}}, "B-rich": {"lowest of these sites": {"r²SCAN": "Zr site", "PBEsol": "Zr site", "RPBE": "Zr site", "optB86b-vdW": "Zr site"}, "each route's highest saddle over the guest on its lowest site, eV": {"as an interstitial": {"r²SCAN": 13.16, "PBEsol": 12.81, "RPBE": 12.77, "optB86b-vdW": 12.73}, "by Zr vacancies": {"r²SCAN": 7.58, "PBEsol": 8.14, "RPBE": 7.39, "optB86b-vdW": 7.73}}, "lowest of these routes": {"r²SCAN": "by Zr vacancies", "PBEsol": "by Zr vacancies", "RPBE": "by Zr vacancies", "optB86b-vdW": "by Zr vacancies"}}}, "notes_on_the_results": {"doubts": ["In r²SCAN the guest and a vacancy on the Zr sites still repel by 0.35 eV when 5.49 Å apart. If that comes from the cell's size, that site's solution, binding and activation energies are off by up to as much.", "The route as an interstitial has doubts, which its own record lists.", "The route by Zr vacancies has doubts, which its own record lists."]}, "run_times": ["r²SCAN relaxation of the perfect supercell, in our DFT code (192 atoms): 78 s on 16 vCPUs (AMD EPYC).", "r²SCAN single points at the full cutoff, on the fine mesh with a search for lower electronic states, and on the coarse mesh, in our DFT code (192 atoms): 706 s on 16 vCPUs (Intel Xeon).", "single points in PBEsol, RPBE, optB86b-vdW, in our DFT code (192 atoms): 275 s on 8 vCPUs (AMD EPYC).", "relaxations of a reference crystal or molecule in each functional, in our DFT code, 8 runs (2 to 36 atoms): 6 to 49 s each on 8 vCPUs (AMD EPYC).", "a search for single sites' forms with the learned potential PET-OMat-S 1.0, which only proposes structures (192 atoms): 166 s on 4 vCPUs (AMD EPYC).", "r²SCAN relaxations of one site, in our DFT code (192 atoms): 144 s on 8 vCPUs (AMD EPYC 9755).", "r²SCAN single points at the full cutoff, on the fine mesh with a search for lower electronic states, and on the coarse mesh, in our DFT code, 5 runs (192 to 193 atoms): 29 to 53 s each on one H100.", "single points in PBEsol, RPBE, optB86b-vdW, in our DFT code, 2 runs (192 to 193 atoms): 10 to 23 s each on one H100.", "a search for forms and paths with the learned potential PET-OMat-S 1.0, which only proposes structures (193 atoms): 3,762 s on 8 vCPUs (AMD EPYC).", "a stretch of the search for the lowest path, which is many r²SCAN relaxations and elastic bands, in our DFT code (193 atoms): 409 s on one H100."]}